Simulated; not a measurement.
{"formula": "Ga4SnSe7", "space_group": "Pc", "property": "refractive index and optical absorption", "method": {"name": "r²SCAN+rVV10 by independent particles, moved to HSE06's gap, without excitons, local fields, phonons or spin–orbit coupling", "program": "dft", "known_error": "In our tests on 54 crystals with direct gaps over 1.2 eV, it missed the refractive index measured below the gap by 3% on average, while Abbe numbers were about a quarter too high, and absorption near the edge was often only half the measured."}, "notes": ["The onsets share the error of HSE06's gap. In our tests on 150 semiconductors to which it gave 1 to 4 eV, HSE06 missed the measured gap by 0.3 eV on average, and was up to about 1 eV too narrow in ionic ones.", "The remaining notes are on the crystal's structure and ground state.", "The gap in r²SCAN+rVV10 is typically 20 to 30% too narrow, by our tests."], "caution": "Some of these results are doubtful; see the notes after them.", "values": {"refractive_index_at_long_wavelengths": 2.64, "electronic_permittivity": 6.95, "refractive_index_at_589_nm": 2.85, "refractive_index_at_589_nm_by_polarisation": {"along b": 2.82, "along a": 2.83, "perpendicular to the ab plane": 2.92}, "birefringence_at_long_wavelengths": 0.067, "birefringence_at_589_nm": 0.099, "abbe_number": null, "onset_of_direct_absorption_at_1_per_μm_eV": 2.79, "onset_above_band_gap_eV": 0.18, "onset_of_direct_absorption_at_10_per_μm_eV": 3.3, "direct_absorption_at_589_nm_per_μm": 0, "efficiency_of_an_ideal_solar_cell_0.5_μm_thick_by_direct_absorption_percent": 6.8}, "structure": {"cell": {"a": 7.592, "b": 6.676, "c": 13.044, "beta": 106.78}, "sites": [["Ga", "2a", 0, 0.0614, 0], ["Ga", "2a", 0.2489, 0.4238, 0.5076], ["Ga", "2a", 0.3726, 0.2476, 0.2429], ["Ga", "2a", 0.5031, 0.073, 0.0028], ["Sn", "2a", 0.847, 0.3685, 0.1936], ["Se", "2a", 0.0909, 0.0583, 0.194], ["Se", "2a", 0.2115, 0.2444, 0.9232], ["Se", "2a", 0.3727, 0.413, 0.695], ["Se", "2a", 0.487, 0.2683, 0.4393], ["Se", "2a", 0.6096, 0.0537, 0.1965], ["Se", "2a", 0.7293, 0.2676, 0.9535], ["Se", "2a", 0.9539, 0.2745, 0.4344]], "relaxed_in": "r²SCAN+rVV10", "starting_structure": "a measured one from the Crystallography Open Database"}, "ground_state": {"method": "r²SCAN+rVV10", "program": "dft", "energy_above_hull_meV_per_atom": 0, "magnetic_order": "none"}, "notes_on_the_results": {"notes": ["Every transition is moved up by 0.51 eV, which makes the least direct gap 2.72 eV, as in HSE06. The band gap in HSE06 is 2.61 eV, and without phonons nothing is absorbed between the two.", "The transition across r²SCAN+rVV10's least direct gap, at Γ, is allowed: its Kane energy 2|p|²/m is 1.64 eV, as a mean over polarisations. Another strong transition lies only 0.09 eV higher, and isn't counted.", "Some polarisation reaches 1 per μm at 2.73 eV, and at 3.02 eV all of them do, a spread of 0.29 eV. The first polarisation lies at 22° from a and the last at 44° from c, 84° apart.", "Up to 10 eV, the mean ε₂, smoothed, has a peak of 11 at 5.3 eV.", "The mean index rises by 0.2114 from 656 to 486 nm, for an Abbe number of 8.8, which doesn't count, since the crystal absorbs at or near those wavelengths.", "Sunlight (AM1.5G) offers 4.9 mA/cm² above the band gap of 2.61 eV, of which a film 500 nm thick on a mirror, with no reflection at its front, absorbs 3.2 by direct transitions. With only the radiative loss of a perfect absorber with that gap, a film's efficiency would be 6.8%.", "Spin–orbit coupling, which is left out, narrows the least direct gap by 0.10 eV, and may move the onsets by as much."]}, "run_times": {"this_property": ["HSE06 single point with band energies (24 atoms, 18 k-points, bands at 8 k-points): 81 s on 32 vCPUs (AMD EPYC).", "r²SCAN+rVV10 single point with independent-particle optics, 2 runs (24 atoms, 36 k-points): 62 s (1 k-point for the optics, 43 empty bands) and 28 min (114 empty bands) on 16 vCPUs (Intel Xeon).", "Together these used 8.6 vCPU-hours."]}}